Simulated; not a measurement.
{"material": "amorphous ZrO₂ on Si", "family": "amorphous oxides melted in DFT on cubic channels", "design": {"channel": "Si", "host": "Zr", "guest": null, "share": 0.5, "nitrogen": 0}, "what": "one periodic stack of amorphous ZrO₂ and Si(001), with two interfaces", "formula": "Zr37O90Si88", "method": "A stack is periodic, with two abrupt interfaces on Si(001), and has no native oxide, interlayer, hydrogen or fixed charge. The insulator has just enough extra anions to take the electrons of the faces' cut bonds. The insulator was first melted and quenched between the faces by the learned potential PET-MAD. It was melted again by Langevin dynamics in r²SCAN (420 eV, Γ point, steps of 3 fs, every mass set to 25 u), for 3.6 ps at 4500 K, and cooled over 8.1 ps. The channel was held as the potential had left it, and its outer three planes were freed below 1100 K. Then r²SCAN relaxed it for up to about eight steps at one k-point, with the channel's inner planes held, and lined up the two sides by the potentials at their atoms. The insulator's edges are medians over 6 cells of the glass alone, which PET-MAD quenched and r²SCAN relaxed. They are from PBE0 with 1/ε∞ of exact exchange, in one snapshot of PET-MAD's zero-point and 300 K vibrations. The channel's edges are HSE06's at r²SCAN's lattice, with the valence edge raised as spin–orbit coupling raises r²SCAN's. The code is our DFT code, but for the channel's lattice and spin–orbit shift and the glass's ε∞, which are VASP's.", "check_against_measurements": {"summary": "This method failed its check, on eight pairs whose measured values were already known, all by internal photoemission in one group. The insulator's conduction edge over the channel's valence edge was 0.46 eV off about its mean miss (root mean square), where 0.35 was asked. The same stacks gave about 0.6 without the DFT melt, and one value for every pair would give 0.22. The edge lay 0.4 eV too low on silicon, on average, with ZrO₂'s 0.9 eV too low, and 0.4 eV too high on Ge and GaAs. Barriers for holes weren't scored. The channel's gap, which the barrier for electrons subtracts, is unchecked, as are the density, the permittivity and the bonds.", "properties": {}}, "caveats": ["The channel's faces keep much of the shape that the potential gave them. In trials, about three quarters of silicon's bonds to the insulator outlasted the DFT melt, and a third of Ge's and GaAs's. A silica-rich glass may melt only in part, as half or more of a silica layer's bonds outlasted it too.", "A stack has a gap if r²SCAN gives it over 0.3 eV at its one k-point. The others are averaged in, and the mean is unsound if they are the majority.", "By our own rule, a cell is partly crystallised if its cations' strongest Bragg peak is over half a perfect crystal's. Glassy ones have 0.15 to 0.4 of it, and some lie between.", "The hybrid's gaps of these glasses can miss those of real films by about 2 eV either way. Silica's is 9.9 eV against a measured 8.9 (Afanas'ev and Stesmans, 2000)."], "against_photoemission": "In this design's mean, the insulator's conduction edge over the channel's valence edge is 0.56 eV below the median of 3 series of measurements (whose values span 1.0 eV), and the barrier for holes is 0.21 eV above the median of 3 series of measurements (whose values span 0.6 eV). Without the DFT melt, the insulator's conduction edge over the channel's valence edge is 0.84 eV below the median of 3 series of measurements (whose values span 1.0 eV), and the barrier for holes is 0.49 eV above the median of 3 series of measurements (whose values span 0.6 eV).", "this_stack": {"electron_barrier_ev": 1.311, "hole_barrier_ev": 3.02, "r2scan_gap_at_one_k_point_ev": 1.301}, "mean_of_all_stacks": {"electron_barrier_ev": 1.119, "hole_barrier_ev": 3.212, "percent_with_a_gap": 100.0}, "partly_crystallised": false, "strongest_bragg_peak_of_the_cations": 0.247, "mean_atom_of_the_channel_faces": {"bonds_to_insulator_anions": 2.0, "bonds_to_insulator_cations": 0.0, "bonds_along_the_face": 0.0, "share_with_under_four_bonds": 0.0}, "largest_force_left_ev_angstrom": 0.257, "without_the_dft_melt": {"electron_barrier_ev": null, "hole_barrier_ev": null, "why_null": "On silicon, melts by this potential put the conduction edges of Al₂O₃, AlN and ZrO₂ 0.9 to 1.7 eV below those from internal photoemission, so such melts' barriers are left null where the cations are mostly Al or mostly Zr."}, "share_of_face_bonds_that_outlasted_the_dft_melt": 0.88, "share_of_insulator_bonds_that_outlasted_it": 0.18, "oxygen_oxygen_bonds": 0, "structure_from_learned_potential": {"lattice_angstrom": [[10.88, 0.0, 0.0], [0.0, 10.88, 0.0], [0.0, 0.0, 30.453]], "sites_fractional": [["Si", 0.0033, 0.9861, 0.4456], ["Si", 0.2769, 0.2798, 0.4446], ["Si", 0.0225, 0.5267, 0.4463], ["Si", 0.232, 0.7328, 0.445], ["Si", 0.5277, 0.0205, 0.4499], ["Si", 0.7273, 0.2411, 0.4529], ["Si", 0.4897, 0.4832, 0.4429], ["Si", 0.7798, 0.7963, 0.4501], ["Si", 0.1267, 0.3807, 0.4019], ["Si", 0.3788, 0.1238, 0.4049], ["Si", 0.1292, 0.8733, 0.3991], ["Si", 0.3812, 0.6309, 0.4021], ["Si", 0.6302, 0.3731, 0.4008], ["Si", 0.8812, 0.1345, 0.408], ["Si", 0.6332, 0.8852, 0.402], ["Si", 0.8725, 0.6338, 0.406], ["Si", 0.001, 0.2528, 0.359], ["Si", 0.2544, 0.003, 0.3579], ["Si", 0.9983, 0.7491, 0.3572], ["Si", 0.2543, 0.5044, 0.3572], ["Si", 0.5009, 0.2483, 0.3576], ["Si", 0.7579, 0.0103, 0.3584], ["Si", 0.5062, 0.7561, 0.3583], ["Si", 0.7534, 0.5046, 0.3589], ["Si", 0.125, 0.125, 0.3126], ["Si", 0.375, 0.375, 0.3126], ["Si", 0.125, 0.625, 0.3126], ["Si", 0.375, 0.875, 0.3126], ["Si", 0.625, 0.125, 0.3126], ["Si", 0.875, 0.375, 0.3126], ["Si", 0.625, 0.625, 0.3126], ["Si", 0.875, 0.875, 0.3126], ["Si", 0.0, 0.0, 0.2679], ["Si", 0.25, 0.25, 0.2679], ["Si", 0.0, 0.5, 0.2679], ["Si", 0.25, 0.75, 0.2679], ["Si", 0.5, 0.0, 0.2679], ["Si", 0.75, 0.25, 0.2679], ["Si", 0.5, 0.5, 0.2679], ["Si", 0.75, 0.75, 0.2679], ["Si", 0.125, 0.375, 0.2233], ["Si", 0.375, 0.125, 0.2233], ["Si", 0.125, 0.875, 0.2233], ["Si", 0.375, 0.625, 0.2233], ["Si", 0.625, 0.375, 0.2233], ["Si", 0.875, 0.125, 0.2233], ["Si", 0.625, 0.875, 0.2233], ["Si", 0.875, 0.625, 0.2233], ["Si", 0.0, 0.25, 0.1786], ["Si", 0.25, 0.0, 0.1786], ["Si", 0.0, 0.75, 0.1786], ["Si", 0.25, 0.5, 0.1786], ["Si", 0.5, 0.25, 0.1786], ["Si", 0.75, 0.0, 0.1786], ["Si", 0.5, 0.75, 0.1786], ["Si", 0.75, 0.5, 0.1786], ["Si", 0.125, 0.125, 0.134], ["Si", 0.375, 0.375, 0.134], ["Si", 0.125, 0.625, 0.134], ["Si", 0.375, 0.875, 0.134], ["Si", 0.625, 0.125, 0.134], ["Si", 0.875, 0.375, 0.134], ["Si", 0.625, 0.625, 0.134], ["Si", 0.875, 0.875, 0.134], ["Si", 0.9997, 0.0012, 0.0874], ["Si", 0.2475, 0.2493, 0.0892], ["Si", 0.0016, 0.4996, 0.0903], ["Si", 0.2454, 0.7523, 0.0884], ["Si", 0.5017, 0.0016, 0.088], ["Si", 0.746, 0.2481, 0.0878], ["Si", 0.5009, 0.4991, 0.0872], ["Si", 0.7417, 0.7548, 0.0899], ["Si", 0.1203, 0.3718, 0.0443], ["Si", 0.3723, 0.1248, 0.0444], ["Si", 0.1205, 0.8734, 0.0408], ["Si", 0.3702, 0.6268, 0.0443], ["Si", 0.6191, 0.3657, 0.0403], ["Si", 0.87, 0.1234, 0.0423], ["Si", 0.6226, 0.877, 0.0406], ["Si", 0.8671, 0.6233, 0.0502], ["Si", 0.9726, 0.2709, 0.9992], ["Si", 0.269, 0.9839, 0.999], ["Si", 0.9644, 0.7604, 0.0035], ["Si", 0.2641, 0.4797, 0.0017], ["Si", 0.4647, 0.2647, 0.9938], ["Si", 0.7711, 0.9788, 0.9945], ["Si", 0.4703, 0.7712, 0.999], ["Si", 0.7703, 0.4804, 0.004], ["Zr", 0.5099, 0.1165, 0.7086], ["Zr", 0.3415, 0.1209, 0.9025], ["O", 0.8938, 0.0893, 0.7859], ["O", 0.1312, 0.3418, 0.6676], ["O", 0.1491, 0.8822, 0.8313], ["O", 0.2758, 0.1479, 0.581], ["O", 0.2289, 0.6141, 0.665], ["O", 0.1102, 0.3356, 0.5578], ["O", 0.244, 0.052, 0.9523], ["O", 0.4567, 0.9468, 0.5922], ["Zr", 0.5583, 0.7256, 0.7217], ["Zr", 0.5864, 0.3331, 0.8588], ["O", 0.4543, 0.6065, 0.7607], ["Zr", 0.2817, 0.2687, 0.7744], ["O", 0.9052, 0.879, 0.828], ["O", 0.5419, 0.4945, 0.5961], ["Zr", 0.3138, 0.5547, 0.8003], ["O", 0.7473, 0.768, 0.8931], ["O", 0.9698, 0.4756, 0.4925], ["O", 0.9376, 0.0834, 0.8752], ["O", 0.3413, 0.2571, 0.7076], ["Zr", 0.7948, 0.2332, 0.7696], ["O", 0.3494, 0.6556, 0.8521], ["O", 0.1992, 0.4096, 0.8241], ["O", 0.6518, 0.0921, 0.7636], ["O", 0.6625, 0.0522, 0.56], ["O", 0.9477, 0.1406, 0.5424], ["Zr", 0.0259, 0.9634, 0.6912], ["O", 0.6094, 0.286, 0.7121], ["O", 0.2949, 0.5398, 0.5434], ["O", 0.2861, 0.782, 0.4917], ["Zr", 0.2984, 0.3648, 0.5573], ["O", 0.9132, 0.3025, 0.8234], ["O", 0.1328, 0.1748, 0.7761], ["O", 0.4754, 0.476, 0.6898], ["O", 0.21, 0.5157, 0.9541], ["O", 0.244, 0.4428, 0.7459], ["Zr", 0.2553, 0.1843, 0.6502], ["O", 0.9718, 0.5647, 0.6755], ["O", 0.8737, 0.87, 0.9857], ["O", 0.3733, 0.3826, 0.9917], ["Zr", 0.5063, 0.02, 0.8164], ["O", 0.7088, 0.7865, 0.4968], ["O", 0.4748, 0.1807, 0.8518], ["O", 0.9546, 0.8321, 0.6507], ["O", 0.8341, 0.065, 0.6307], ["Zr", 0.9539, 0.4661, 0.5571], ["O", 0.0948, 0.0348, 0.4841], ["O", 0.6819, 0.9865, 0.8397], ["Zr", 0.6286, 0.4191, 0.5393], ["O", 0.8868, 0.7747, 0.7515], ["O", 0.7236, 0.5474, 0.9595], ["O", 0.7429, 0.3022, 0.5023], ["Zr", 0.8072, 0.1679, 0.5805], ["O", 0.9562, 0.564, 0.7764], ["O", 0.6548, 0.279, 0.5903], ["O", 0.238, 0.2471, 0.4953], ["O", 0.5146, 0.7168, 0.5583], ["Zr", 0.0961, 0.6094, 0.9174], ["Zr", 0.2581, 0.8614, 0.7536], ["Zr", 0.7834, 0.9341, 0.7746], ["O", 0.5556, 0.5139, 0.4895], ["O", 0.4647, 0.2879, 0.5412], ["Zr", 0.0222, 0.4517, 0.8256], ["O", 0.9842, 0.6762, 0.96], ["O", 0.7395, 0.0162, 0.9438], ["O", 0.3455, 0.0332, 0.6756], ["Zr", 0.3746, 0.8629, 0.6474], ["O", 0.8728, 0.3807, 0.9866], ["O", 0.7689, 0.5268, 0.5622], ["Zr", 0.061, 0.0548, 0.822], ["O", 0.1924, 0.7632, 0.9153], ["O", 0.4336, 0.3906, 0.8006], ["O", 0.5106, 0.7182, 0.951], ["O", 0.592, 0.9684, 0.6785], ["O", 0.1284, 0.6291, 0.4577], ["O", 0.8415, 0.9763, 0.7113], ["Zr", 0.8455, 0.6165, 0.7223], ["Zr", 0.7984, 0.9427, 0.886], ["O", 0.4949, 0.1869, 0.6414], ["O", 0.2042, 0.1328, 0.8593], ["Zr", 0.61, 0.87, 0.543], ["Zr", 0.6527, 0.6379, 0.6174], ["Zr", 0.5763, 0.3694, 0.6462], ["O", 0.0363, 0.6003, 0.5869], ["O", 0.7275, 0.728, 0.6822], ["Zr", 0.4988, 0.1312, 0.5784], ["O", 0.3321, 0.3607, 0.623], ["O", 0.9938, 0.4355, 0.8916], ["Zr", 0.093, 0.7058, 0.6381], ["O", 0.8991, 0.3332, 0.6056], ["O", 0.7301, 0.2797, 0.8928], ["O", 0.094, 0.1012, 0.6578], ["O", 0.4969, 0.9629, 0.4981], ["O", 0.3815, 0.8854, 0.8031], ["O", 0.508, 0.7217, 0.6509], ["O", 0.7196, 0.4888, 0.6562], ["Zr", 0.9095, 0.264, 0.8958], ["O", 0.6711, 0.3474, 0.7997], ["O", 0.4654, 0.2178, 0.9427], ["O", 0.6236, 0.8427, 0.7652], ["Zr", 0.9557, 0.3807, 0.6659], ["Zr", 0.6369, 0.6383, 0.9152], ["O", 0.4182, 0.9635, 0.8814], ["Zr", 0.0206, 0.75, 0.7999], ["Zr", 0.2958, 0.8226, 0.8676], ["O", 0.1797, 0.849, 0.6834], ["Zr", 0.555, 0.4373, 0.7521], ["O", 0.8748, 0.3218, 0.7198], ["O", 0.0577, 0.6337, 0.8499], ["O", 0.5719, 0.5052, 0.8768], ["Zr", 0.3354, 0.7112, 0.5484], ["O", 0.1967, 0.6982, 0.7724], ["O", 0.6824, 0.5705, 0.7471], ["Zr", 0.7546, 0.9119, 0.6546], ["O", 0.897, 0.8875, 0.4614], ["O", 0.0046, 0.2201, 0.9508], ["O", 0.4014, 0.8247, 0.7148], ["O", 0.6278, 0.13, 0.4598], ["Zr", 0.1238, 0.1495, 0.5349], ["O", 0.4088, 0.1112, 0.7674], ["O", 0.378, 0.3872, 0.4543], ["O", 0.7168, 0.8098, 0.5974], ["Zr", 0.2868, 0.455, 0.6824], ["O", 0.2464, 0.7849, 0.6011], ["O", 0.3713, 0.8784, 0.9873], ["O", 0.0823, 0.9364, 0.7566]]}, "structure_after_r2scan_melt": {"lattice_angstrom": [[10.88, 0.0, 0.0], [0.0, 10.88, 0.0], [0.0, 0.0, 30.453]], "sites_fractional": [["Si", 0.9822, 0.9767, 0.4504], ["Si", 0.2741, 0.2628, 0.4442], ["Si", 0.0209, 0.5301, 0.447], ["Si", 0.2282, 0.7371, 0.4442], ["Si", 0.5147, 0.0331, 0.4458], ["Si", 0.7219, 0.2405, 0.4511], ["Si", 0.4864, 0.4691, 0.4531], ["Si", 0.7624, 0.7769, 0.4516], ["Si", 0.1276, 0.3787, 0.4048], ["Si", 0.375, 0.1263, 0.3981], ["Si", 0.1198, 0.8748, 0.4008], ["Si", 0.3807, 0.6243, 0.4088], ["Si", 0.6267, 0.3778, 0.403], ["Si", 0.8738, 0.1274, 0.408], ["Si", 0.6262, 0.8825, 0.4056], ["Si", 0.8707, 0.6332, 0.405], ["Si", 0.0034, 0.2483, 0.3598], ["Si", 0.2493, 0.9965, 0.3559], ["Si", 0.9952, 0.7496, 0.3567], ["Si", 0.2553, 0.5023, 0.36], ["Si", 0.5011, 0.2555, 0.3563], ["Si", 0.7521, 0.0033, 0.3589], ["Si", 0.5003, 0.7512, 0.3601], ["Si", 0.7528, 0.502, 0.3595], ["Si", 0.125, 0.125, 0.3126], ["Si", 0.375, 0.375, 0.3126], ["Si", 0.125, 0.625, 0.3126], ["Si", 0.375, 0.875, 0.3126], ["Si", 0.625, 0.125, 0.3126], ["Si", 0.875, 0.375, 0.3126], ["Si", 0.625, 0.625, 0.3126], ["Si", 0.875, 0.875, 0.3126], ["Si", 0.0, 0.0, 0.2679], ["Si", 0.25, 0.25, 0.2679], ["Si", 0.0, 0.5, 0.2679], ["Si", 0.25, 0.75, 0.2679], ["Si", 0.5, 0.0, 0.2679], ["Si", 0.75, 0.25, 0.2679], ["Si", 0.5, 0.5, 0.2679], ["Si", 0.75, 0.75, 0.2679], ["Si", 0.125, 0.375, 0.2233], ["Si", 0.375, 0.125, 0.2233], ["Si", 0.125, 0.875, 0.2233], ["Si", 0.375, 0.625, 0.2233], ["Si", 0.625, 0.375, 0.2233], ["Si", 0.875, 0.125, 0.2233], ["Si", 0.625, 0.875, 0.2233], ["Si", 0.875, 0.625, 0.2233], ["Si", 0.0, 0.25, 0.1786], ["Si", 0.25, 0.0, 0.1786], ["Si", 0.0, 0.75, 0.1786], ["Si", 0.25, 0.5, 0.1786], ["Si", 0.5, 0.25, 0.1786], ["Si", 0.75, 0.0, 0.1786], ["Si", 0.5, 0.75, 0.1786], ["Si", 0.75, 0.5, 0.1786], ["Si", 0.125, 0.125, 0.134], ["Si", 0.375, 0.375, 0.134], ["Si", 0.125, 0.625, 0.134], ["Si", 0.375, 0.875, 0.134], ["Si", 0.625, 0.125, 0.134], ["Si", 0.875, 0.375, 0.134], ["Si", 0.625, 0.625, 0.134], ["Si", 0.875, 0.875, 0.134], ["Si", 0.9998, 0.9991, 0.0856], ["Si", 0.2484, 0.2451, 0.09], ["Si", 0.0035, 0.4991, 0.0884], ["Si", 0.2399, 0.7584, 0.0868], ["Si", 0.5071, 0.9942, 0.0866], ["Si", 0.7486, 0.2501, 0.0887], ["Si", 0.498, 0.5014, 0.0891], ["Si", 0.7511, 0.7434, 0.0866], ["Si", 0.122, 0.3635, 0.0446], ["Si", 0.382, 0.1284, 0.0443], ["Si", 0.1273, 0.8894, 0.0356], ["Si", 0.3651, 0.6242, 0.0469], ["Si", 0.6304, 0.3786, 0.0448], ["Si", 0.8624, 0.1155, 0.0424], ["Si", 0.6212, 0.8622, 0.0383], ["Si", 0.8887, 0.628, 0.0425], ["Si", 0.9752, 0.2582, 0.0014], ["Si", 0.2925, 0.9911, 0.9938], ["Si", 0.9798, 0.7794, 0.9936], ["Si", 0.265, 0.4802, 0.003], ["Si", 0.4833, 0.2791, 0.0015], ["Si", 0.7598, 0.9771, 0.9942], ["Si", 0.4657, 0.7494, 0.9975], ["Si", 0.7794, 0.4806, 0.0025], ["Zr", 0.4863, 0.2647, 0.7267], ["Zr", 0.4236, 0.0064, 0.8061], ["O", 0.3654, 0.1603, 0.6796], ["O", 0.5513, 0.1647, 0.5795], ["O", 0.7077, 0.0228, 0.9471], ["O", 0.2182, 0.126, 0.5737], ["O", 0.4302, 0.6623, 0.5526], ["O", 0.9881, 0.0057, 0.5946], ["O", 0.2852, 0.0642, 0.9469], ["O", 0.1163, 0.1289, 0.6786], ["Zr", 0.7122, 0.059, 0.8813], ["Zr", 0.7662, 0.5015, 0.8912], ["O", 0.8541, 0.907, 0.7559], ["Zr", 0.069, 0.162, 0.6145], ["O", 0.0944, 0.3572, 0.8467], ["O", 0.0328, 0.2788, 0.5606], ["Zr", 0.5119, 0.7293, 0.7744], ["O", 0.0504, 0.8464, 0.8268], ["O", 0.959, 0.4738, 0.4908], ["O", 0.634, 0.9484, 0.6929], ["O", 0.7898, 0.7513, 0.6695], ["Zr", 0.7268, 0.5236, 0.7664], ["O", 0.353, 0.6404, 0.7544], ["O", 0.3485, 0.8302, 0.8125], ["O", 0.6097, 0.6083, 0.8061], ["O", 0.7349, 0.5158, 0.5565], ["O", 0.3882, 0.9551, 0.5709], ["Zr", 0.9356, 0.9929, 0.8109], ["O", 0.6064, 0.4111, 0.7298], ["O", 0.9036, 0.766, 0.5819], ["O", 0.1518, 0.853, 0.5579], ["Zr", 0.1247, 0.4955, 0.6352], ["O", 0.3145, 0.3407, 0.9009], ["O", 0.6417, 0.6356, 0.619], ["O", 0.5381, 0.1221, 0.7649], ["O", 0.2129, 0.5255, 0.9552], ["O", 0.5815, 0.8978, 0.7885], ["Zr", 0.8367, 0.6138, 0.6236], ["O", 0.61, 0.8466, 0.5881], ["O", 0.8705, 0.8796, 0.9832], ["O", 0.5115, 0.2232, 0.9527], ["Zr", 0.2397, 0.4499, 0.7333], ["O", 0.7, 0.7357, 0.4978], ["O", 0.0269, 0.1059, 0.7664], ["O", 0.7508, 0.001, 0.5364], ["O", 0.8893, 0.6176, 0.7598], ["Zr", 0.891, 0.3934, 0.5453], ["O", 0.0409, 0.0038, 0.499], ["O", 0.347, 0.326, 0.7628], ["Zr", 0.6051, 0.3473, 0.551], ["O", 0.9996, 0.6527, 0.6576], ["O", 0.7331, 0.5289, 0.9552], ["O", 0.7476, 0.3015, 0.5001], ["Zr", 0.7474, 0.2891, 0.6527], ["O", 0.3894, 0.4007, 0.9863], ["O", 0.2034, 0.4976, 0.5373], ["O", 0.2379, 0.1909, 0.4904], ["O", 0.2765, 0.8021, 0.4897], ["Zr", 0.1888, 0.728, 0.8013], ["Zr", 0.9871, 0.46, 0.794], ["Zr", 0.5573, 0.5237, 0.6711], ["O", 0.5502, 0.4887, 0.5019], ["O", 0.1865, 0.6626, 0.6063], ["Zr", 0.6997, 0.0284, 0.7464], ["O", 0.0228, 0.7409, 0.9438], ["O", 0.8639, 0.9347, 0.8732], ["O", 0.5793, 0.2239, 0.6674], ["Zr", 0.9377, 0.7761, 0.7172], ["O", 0.8732, 0.3647, 0.993], ["O", 0.7663, 0.2925, 0.5865], ["Zr", 0.1601, 0.4929, 0.8906], ["O", 0.3095, 0.1233, 0.8457], ["O", 0.9617, 0.4923, 0.596], ["O", 0.4786, 0.6583, 0.9548], ["O", 0.1446, 0.5535, 0.7776], ["O", 0.1243, 0.6354, 0.4629], ["O", 0.1084, 0.3223, 0.7647], ["Zr", 0.2523, 0.6761, 0.5453], ["Zr", 0.3846, 0.1692, 0.9061], ["O", 0.4098, 0.3228, 0.5563], ["O", 0.1312, 0.7794, 0.741], ["Zr", 0.5608, 0.001, 0.552], ["Zr", 0.2627, 0.0261, 0.7013], ["Zr", 0.0689, 0.8192, 0.6217], ["O", 0.2254, 0.3365, 0.6137], ["O", 0.3838, 0.888, 0.7251], ["Zr", 0.2271, 0.3166, 0.5434], ["O", 0.7565, 0.4715, 0.6635], ["O", 0.3152, 0.5785, 0.874], ["Zr", 0.6096, 0.6636, 0.5509], ["O", 0.098, 0.3941, 0.6895], ["O", 0.2738, 0.0704, 0.7673], ["O", 0.5588, 0.4071, 0.6136], ["O", 0.4527, 0.9964, 0.4934], ["O", 0.7904, 0.2234, 0.89], ["O", 0.5277, 0.0654, 0.8669], ["O", 0.2291, 0.8802, 0.6569], ["Zr", 0.956, 0.7695, 0.8833], ["O", 0.072, 0.628, 0.8543], ["O", 0.9506, 0.4381, 0.9047], ["O", 0.7962, 0.1664, 0.7137], ["Zr", 0.614, 0.8047, 0.6561], ["Zr", 0.4323, 0.5074, 0.9181], ["O", 0.0385, 0.1236, 0.8495], ["Zr", 0.9669, 0.2579, 0.8935], ["Zr", 0.1675, 0.1888, 0.8068], ["O", 0.4565, 0.6907, 0.6644], ["Zr", 0.2986, 0.7419, 0.6954], ["O", 0.8182, 0.4589, 0.8248], ["O", 0.8076, 0.6734, 0.8774], ["O", 0.6206, 0.6565, 0.7224], ["Zr", 0.4217, 0.2755, 0.6255], ["O", 0.2333, 0.5724, 0.6821], ["O", 0.9943, 0.896, 0.6745], ["Zr", 0.9797, 0.2381, 0.718], ["O", 0.8804, 0.8662, 0.4686], ["O", 0.0239, 0.2091, 0.9527], ["O", 0.5846, 0.462, 0.889], ["O", 0.6097, 0.1424, 0.4624], ["Zr", 0.2593, 0.9879, 0.5291], ["O", 0.7669, 0.0701, 0.8131], ["O", 0.3705, 0.3702, 0.4627], ["O", 0.9317, 0.2535, 0.6494], ["Zr", 0.9055, 0.9204, 0.5426], ["O", 0.8795, 0.3782, 0.7485], ["O", 0.3789, 0.8697, 0.9841], ["O", 0.4089, 0.4053, 0.6788]]}, "structure_after_r2scan": {"lattice_angstrom": [[10.88, 0.0, 0.0], [0.0, 10.88, 0.0], [0.0, 0.0, 30.453]], "sites_fractional": [["Si", 0.979, 0.9706, 0.4477], ["Si", 0.2685, 0.264, 0.4423], ["Si", 0.0213, 0.5233, 0.4504], ["Si", 0.224, 0.732, 0.4446], ["Si", 0.51, 0.0329, 0.4469], ["Si", 0.7217, 0.236, 0.453], ["Si", 0.4777, 0.4673, 0.4529], ["Si", 0.7556, 0.7708, 0.45], ["Si", 0.1224, 0.3795, 0.4036], ["Si", 0.3746, 0.1271, 0.3983], ["Si", 0.1177, 0.871, 0.4003], ["Si", 0.3777, 0.6219, 0.4072], ["Si", 0.6226, 0.3743, 0.4047], ["Si", 0.8716, 0.1267, 0.4088], ["Si", 0.6202, 0.8824, 0.4052], ["Si", 0.8709, 0.6265, 0.4067], ["Si", 0.9972, 0.2491, 0.36], ["Si", 0.2472, 0.9977, 0.3569], ["Si", 0.9928, 0.7453, 0.3569], ["Si", 0.2524, 0.5008, 0.3585], ["Si", 0.5029, 0.2524, 0.3562], ["Si", 0.7503, 0.0027, 0.3593], ["Si", 0.4994, 0.7499, 0.36], ["Si", 0.7493, 0.5002, 0.3595], ["Si", 0.125, 0.125, 0.3126], ["Si", 0.375, 0.375, 0.3126], ["Si", 0.125, 0.625, 0.3126], ["Si", 0.375, 0.875, 0.3126], ["Si", 0.625, 0.125, 0.3126], ["Si", 0.875, 0.375, 0.3126], ["Si", 0.625, 0.625, 0.3126], ["Si", 0.875, 0.875, 0.3126], ["Si", 0.0, 0.0, 0.2679], ["Si", 0.25, 0.25, 0.2679], ["Si", 0.0, 0.5, 0.2679], ["Si", 0.25, 0.75, 0.2679], ["Si", 0.5, 0.0, 0.2679], ["Si", 0.75, 0.25, 0.2679], ["Si", 0.5, 0.5, 0.2679], ["Si", 0.75, 0.75, 0.2679], ["Si", 0.125, 0.375, 0.2233], ["Si", 0.375, 0.125, 0.2233], ["Si", 0.125, 0.875, 0.2233], ["Si", 0.375, 0.625, 0.2233], ["Si", 0.625, 0.375, 0.2233], ["Si", 0.875, 0.125, 0.2233], ["Si", 0.625, 0.875, 0.2233], ["Si", 0.875, 0.625, 0.2233], ["Si", 0.0, 0.25, 0.1786], ["Si", 0.25, 0.0, 0.1786], ["Si", 0.0, 0.75, 0.1786], ["Si", 0.25, 0.5, 0.1786], ["Si", 0.5, 0.25, 0.1786], ["Si", 0.75, 0.0, 0.1786], ["Si", 0.5, 0.75, 0.1786], ["Si", 0.75, 0.5, 0.1786], ["Si", 0.125, 0.125, 0.134], ["Si", 0.375, 0.375, 0.134], ["Si", 0.125, 0.625, 0.134], ["Si", 0.375, 0.875, 0.134], ["Si", 0.625, 0.125, 0.134], ["Si", 0.875, 0.375, 0.134], ["Si", 0.625, 0.625, 0.134], ["Si", 0.875, 0.875, 0.134], ["Si", 0.0031, 0.999, 0.0867], ["Si", 0.2535, 0.2438, 0.0897], ["Si", 0.0052, 0.4993, 0.0879], ["Si", 0.2439, 0.7554, 0.0879], ["Si", 0.5072, 0.9943, 0.0875], ["Si", 0.7508, 0.2478, 0.0888], ["Si", 0.5009, 0.5012, 0.0887], ["Si", 0.7517, 0.747, 0.0865], ["Si", 0.1299, 0.3656, 0.0445], ["Si", 0.3846, 0.1258, 0.0446], ["Si", 0.1335, 0.8852, 0.037], ["Si", 0.3655, 0.6238, 0.0461], ["Si", 0.6341, 0.3804, 0.044], ["Si", 0.8693, 0.1181, 0.0427], ["Si", 0.6215, 0.8623, 0.0384], ["Si", 0.8866, 0.6277, 0.0411], ["Si", 0.9848, 0.2594, 0.0019], ["Si", 0.2972, 0.9869, 0.9935], ["Si", 0.9846, 0.7779, 0.9944], ["Si", 0.2702, 0.4755, 0.0009], ["Si", 0.4892, 0.2754, 0.002], ["Si", 0.7641, 0.9763, 0.9953], ["Si", 0.4692, 0.7468, 0.9957], ["Si", 0.7851, 0.4768, 0.9992], ["Zr", 0.4712, 0.2687, 0.7285], ["Zr", 0.4342, 0.0205, 0.8094], ["O", 0.3827, 0.1478, 0.678], ["O", 0.5441, 0.1685, 0.5857], ["O", 0.7211, 0.0232, 0.9469], ["O", 0.2133, 0.1226, 0.5693], ["O", 0.4175, 0.6642, 0.5481], ["O", 0.9816, 0.9992, 0.5891], ["O", 0.2909, 0.0652, 0.9473], ["O", 0.1295, 0.1231, 0.6759], ["Zr", 0.7294, 0.0649, 0.8823], ["Zr", 0.7855, 0.4871, 0.8865], ["O", 0.8503, 0.9053, 0.756], ["Zr", 0.0667, 0.1492, 0.6116], ["O", 0.1455, 0.332, 0.8533], ["O", 0.0274, 0.2735, 0.5606], ["Zr", 0.4729, 0.7536, 0.7682], ["O", 0.0445, 0.8406, 0.8211], ["O", 0.9633, 0.4611, 0.494], ["O", 0.6284, 0.9505, 0.6964], ["O", 0.774, 0.7498, 0.6694], ["Zr", 0.6786, 0.5522, 0.768], ["O", 0.3219, 0.6407, 0.7512], ["O", 0.3371, 0.8408, 0.8068], ["O", 0.5741, 0.6433, 0.8059], ["O", 0.7303, 0.5071, 0.5547], ["O", 0.3727, 0.9429, 0.5685], ["Zr", 0.941, 0.994, 0.8093], ["O", 0.5762, 0.4244, 0.7366], ["O", 0.8929, 0.7636, 0.5784], ["O", 0.1413, 0.8413, 0.5556], ["Zr", 0.1215, 0.4905, 0.6285], ["O", 0.3532, 0.3414, 0.9036], ["O", 0.6353, 0.6557, 0.6102], ["O", 0.5419, 0.1388, 0.768], ["O", 0.2174, 0.5134, 0.9524], ["O", 0.5695, 0.9072, 0.7862], ["Zr", 0.82, 0.6203, 0.6221], ["O", 0.5919, 0.8837, 0.6019], ["O", 0.8735, 0.8764, 0.9862], ["O", 0.5245, 0.2146, 0.9548], ["Zr", 0.2171, 0.449, 0.7327], ["O", 0.6899, 0.7312, 0.4964], ["O", 0.0463, 0.0912, 0.7631], ["O", 0.7309, 0.9904, 0.5355], ["O", 0.8541, 0.6194, 0.7486], ["Zr", 0.8827, 0.3837, 0.5475], ["O", 0.0317, 0.9989, 0.497], ["O", 0.3198, 0.3185, 0.7644], ["Zr", 0.5998, 0.3386, 0.5544], ["O", 0.9898, 0.6645, 0.6555], ["O", 0.7433, 0.517, 0.9504], ["O", 0.7469, 0.2926, 0.5029], ["Zr", 0.763, 0.2984, 0.6635], ["O", 0.3987, 0.3963, 0.9877], ["O", 0.1857, 0.4943, 0.5547], ["O", 0.2222, 0.1931, 0.487], ["O", 0.2714, 0.8015, 0.4888], ["Zr", 0.1795, 0.7263, 0.795], ["Zr", 0.941, 0.4647, 0.7706], ["Zr", 0.5412, 0.5149, 0.6694], ["O", 0.5427, 0.4849, 0.5018], ["O", 0.1916, 0.6734, 0.6114], ["Zr", 0.6998, 0.0275, 0.7484], ["O", 0.0241, 0.7429, 0.944], ["O", 0.8725, 0.9332, 0.8735], ["O", 0.5823, 0.2689, 0.6704], ["Zr", 0.9277, 0.782, 0.7121], ["O", 0.8848, 0.3666, 0.9901], ["O", 0.7524, 0.2983, 0.5921], ["Zr", 0.1838, 0.4916, 0.8869], ["O", 0.3128, 0.1263, 0.8468], ["O", 0.9479, 0.4862, 0.6006], ["O", 0.4937, 0.6553, 0.9543], ["O", 0.1077, 0.5543, 0.774], ["O", 0.1284, 0.6264, 0.4678], ["O", 0.0757, 0.322, 0.7657], ["Zr", 0.24, 0.6742, 0.5462], ["Zr", 0.3988, 0.1673, 0.9075], ["O", 0.3998, 0.3101, 0.554], ["O", 0.1176, 0.7821, 0.7346], ["Zr", 0.5488, 0.0026, 0.558], ["Zr", 0.2716, 0.0182, 0.7004], ["Zr", 0.0534, 0.8219, 0.6188], ["O", 0.2226, 0.3228, 0.6146], ["O", 0.3903, 0.8633, 0.7125], ["Zr", 0.2218, 0.3083, 0.5431], ["O", 0.7307, 0.4846, 0.6614], ["O", 0.3441, 0.5669, 0.8722], ["Zr", 0.5971, 0.6383, 0.5441], ["O", 0.0953, 0.3805, 0.6871], ["O", 0.2941, 0.0704, 0.7642], ["O", 0.524, 0.4255, 0.6081], ["O", 0.4438, 0.9988, 0.4937], ["O", 0.8147, 0.2265, 0.8883], ["O", 0.539, 0.0717, 0.8685], ["O", 0.2124, 0.8878, 0.654], ["Zr", 0.9701, 0.7653, 0.8813], ["O", 0.1102, 0.645, 0.8571], ["O", 0.9693, 0.4342, 0.8956], ["O", 0.8038, 0.152, 0.7139], ["Zr", 0.5964, 0.8046, 0.6605], ["Zr", 0.4613, 0.5004, 0.915], ["O", 0.0437, 0.121, 0.8464], ["Zr", 0.9967, 0.2518, 0.8931], ["Zr", 0.1774, 0.1941, 0.8045], ["O", 0.4397, 0.6721, 0.6569], ["Zr", 0.279, 0.7312, 0.6827], ["O", 0.8001, 0.4569, 0.8127], ["O", 0.8319, 0.6582, 0.8727], ["O", 0.5907, 0.6643, 0.7194], ["Zr", 0.4104, 0.2749, 0.6254], ["O", 0.2141, 0.5618, 0.6804], ["O", 0.9737, 0.9054, 0.6694], ["Zr", 0.9932, 0.2151, 0.7135], ["O", 0.8716, 0.8654, 0.4663], ["O", 0.0391, 0.2106, 0.9547], ["O", 0.6033, 0.456, 0.8806], ["O", 0.6102, 0.1374, 0.4633], ["Zr", 0.2518, 0.9798, 0.5259], ["O", 0.7719, 0.0724, 0.8134], ["O", 0.362, 0.3717, 0.4628], ["O", 0.9326, 0.2307, 0.647], ["Zr", 0.8897, 0.9172, 0.5393], ["O", 0.8675, 0.3693, 0.7216], ["O", 0.3826, 0.8659, 0.9817], ["O", 0.3885, 0.4002, 0.6815]]}, "definitions": "The barrier for holes is the channel's valence edge less the insulator's, and that for electrons is the insulator's conduction edge less the channel's. By our own rule, the glass's valence edge passes over one filled level for every 20 anions, which in oxides usually puts it 0.2 to 0.7 eV under the highest, and with nitrogen can put it further. Its conduction edge passes over up to as many empty levels that are spread over fewer than ten atoms.", "run_times": ["r²SCAN and HSE06 on the channel's crystal in our DFT code (8 atoms): 26 s on 16 vCPUs (Intel Xeon).", "melt, quench and vibrations of the glass with PET-MAD, 6 runs (99 atoms): 888 to 1,535 s each on 4 vCPUs (AMD EPYC, Intel Xeon).", "r²SCAN relaxation of the glass in our DFT code, 6 runs (99 atoms): 70 to 394 s each on 16 vCPUs (AMD EPYC, Intel Xeon).", "levels of the glass in our DFT code, once with HSE06 and twice with dielectric-dependent PBE0, 6 runs (99 atoms): 195 to 486 s each on 16 vCPUs (AMD EPYC, Intel Xeon).", "melt and quench of the insulator on the channel with PET-MAD, 10 runs (215 atoms): 505 to 852 s each on 16 vCPUs (AMD EPYC, Intel Xeon).", "r²SCAN dynamics of the stack in our DFT code, 390 runs (215 atoms): 417 to 3,353 s each on 16 vCPUs (AMD EPYC, Intel Xeon).", "r²SCAN relaxation of the stack in our DFT code, 20 runs (215 atoms): 92 to 447 s each on 16 vCPUs (AMD EPYC, Intel Xeon)."]}